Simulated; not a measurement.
{"formula": "MoCrGa", "space_group": "I4mm", "property": "magnetic ground state among collinear orders", "method": {"name": "r²SCAN", "program": "dft", "known_error": "On metals of V to Ni other than oxides and halides in our tests, it told rightly whether a magnet has a net moment or is an antiferromagnet in 82 of 96, made strong magnets' net moments 14% too large on average, and gave moments to 13 of 22 that have no magnetic order. Its competing phases and elements may have used any of our builds. Put on one zero, their energies agreed within 0.13 meV per atom in nine of ten, but about one magnetic run in fifty ended in another state."}, "notes": ["The moments are spins alone, and a site's is that within a sphere whose radius is about 0.4 of its atom's shortest bond.", "r²SCAN puts the magnetic metals Cr, Fe and Co too low in energy beside many of their compounds, so one that has been made can seem unstable, most of all where that element is among its competing phases.", "Plain r²SCAN's moments in the antiferromagnetic metals that we tested were about right where the measured ones are large, but 1 to 2 μB too high where those are about 2 μB or less. Plain r²SCAN also gives moments, small or large, to many metals that have no magnetic order."], "caution": "Some of these results are doubtful; see the notes after them.", "structure": {"cell": {"a": 3.145, "c": 8.64}, "sites": [["Mo", "2a", 0, 0, 0], ["Cr", "2a", 0, 0, 0.35], ["Ga", "2a", 0, 0, 0.6787]], "relaxed_in": "r²SCAN", "starting_structure": "a calculated one from the Alexandria database"}, "values": {"magnetic_order": "antiferromagnetic", "kind_of_order_is_decided_in_this_method": true, "net_moment_μB_per_formula_unit": 0.0, "site_moments_μB": {"Mo": [0.81, -0.81], "Cr": [1.95, -1.95], "Ga": [0.05, -0.05]}, "list_of_orders": [{"order": "the ground state's order (spins opposed in all of the Cr–Mo pairs at 2.58 Å, none at 3.00 Å and none of the Cr–Cr pairs at 3.15 Å)", "energy_meV_per_magnetic_atom": -74}, {"order": "Cr opposed to Mo (spins opposed in all of the Cr–Mo pairs at 2.58 Å, all at 3.00 Å and none of the Cr–Cr pairs at 3.15 Å)", "energy_meV_per_magnetic_atom": 0}, {"order": "spins opposed in half of the Cr–Cr pairs at 3.15 Å (no moment on Mo and 1.2 μB on Cr)", "energy_meV_per_magnetic_atom": 119}]}, "ground_state": {"method": "r²SCAN", "program": "dft", "energy_above_hull_meV_per_atom": 142}, "notes_on_the_results": {"notes": ["By their coarse meshes of k-points, the list's energies can be several meV off.", "Spins are parallel out to 4.45 Å, and opposed in all of the Cr–Cr pairs at 4.86 Å and in none at 6.29 Å. The spins form alternating (001) layers, 4.3 Å apart.", "This is the lowest state found from 15 collinear starts. The list's distances and energies, per Cr, are from rougher runs with fewer k-points, on the structure relaxed from parallel spins. With the two compared states relaxed and with the full k-points, this state lies 78 meV per Cr below the state that parallel spins led to. Some spins of a parallel start turned over by themselves, so there is no relaxed parallel state to compare with. The list leaves out further states, from +130 up."]}}